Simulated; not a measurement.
{"material": "amorphous SiO₂/largely crystalline HfO₂ with an oxide layer of 50% Bi and 50% Sn, at 3.6×10¹⁴ cations/cm²", "family": "thinner and thicker dipole layers between amorphous silica and largely crystalline hafnia", "design": {"dopant": "Bi", "codopant": "Sn", "share": 50, "cations": 4}, "added_cations_1e14_per_cm2": {"Bi": 1.81, "Sn": 1.81}, "method": "Learned potentials made this structure. NEP89 quenched the two films, and PET-MAD relaxed them, and then, with every mass set to 25 u, melted the middle of the stack at 5000 K, held it at 3200 K for 4.5 ps, cooled it to 1400 K in 9 ps and then to 100 K, and relaxed it. r²SCAN at 500 eV (PAW, Γ point, dipole correction) then relaxed it for up to 12 steps, towards 0.12 eV/Å. Atoms tagged 0 stayed where the potentials put them, and those tagged 2 moved as one body. The undoped stacks' and crystalline oxides' values were calculated beforehand in the DFT code, with the same PAW files. A threshold shift is the vacuum step of a blank, which is the same stack with a layer of HfO₂, less this stack's. The blank's layer has as many cations as this one. What HSE06 adds to the blank is taken from a blank with eight. No cell was tested for whether bonds still join the silica to the hafnia.", "check_against_measurements": "At this dose the method failed its check. With La, Al and Y, mean shifts from the blank were 0.165 V off, where predicting no shift gives 0.166, though the three came out in the measured order. From the stack with no layer, which wasn't the check's zero, they were 0.05 V off. The measured values were interpolated or scaled from other doses, and the other elements and quantities are unchecked at this one. No measured shift was compared for Bi. No measured shift was compared for Sn.", "limits": "There is no silicon channel, gate metal or fixed charge, and the layer was put at the interface by hand. The potentials have no explicit long-range electrostatics. PET-MAD's energies favour large dipoles more than r²SCAN's do, so it probably exaggerates differences between layers. The slab's free faces can set its gap. The melt's height is fixed by an assumed volume for each oxide, which the added thickness mostly repeats.", "note": "This is one small glass. Its step scatters from glass to glass by 0.6 to 1.2 V, depending on the layer, so only the mean of many is a prediction. A state's shares are as the DFT code divides it among the atoms, and another division would give other shares.", "zero_of_the_shifts": "The blank only adds HfO₂ to HfO₂, which should shift nothing, yet its vacuum step lies 0.21 ± 0.05 V from that of the stack with no layer, for an unknown cause. So the zero of these shifts is unsure by about that much, and those from the blank were mostly more negative than the measured ones. This layer's mean shift is negative from the blank and positive from the stack with no layer, so the calculation doesn't show which way it moves a threshold.", "threshold_shift_of_all_cells_V": {"mean": -0.192, "standard_error": 0.061, "cells": 123, "mean_from_the_stack_with_no_layer": 0.01}, "r2SCAN": {"vacuum_step_hafnia_less_silica_eV": -1.698, "slab_gap_eV": 3.751, "highest_filled_state_shares": {"Si": 0.04, "O": 0.95, "Hf": 0.0, "Sn": 0.01, "Bi": 0.0}, "lowest_empty_state_shares": {"Si": 0.02, "O": 0.51, "Hf": 0.22, "Sn": 0.23, "Bi": 0.02}, "threshold_shift_V": 0.36, "largest_force_left_eV_per_angstrom": 0.075, "dopants": {"Bi": {"effective_coordination_number": 3.97, "oxygen_bond_angstrom": 2.207, "share_of_its_oxygens_on_Si": 0.22, "share_of_its_oxygens_on_Hf": 0.89}, "Sn": {"effective_coordination_number": 5.57, "oxygen_bond_angstrom": 2.062, "share_of_its_oxygens_on_Si": 0.6, "share_of_its_oxygens_on_Hf": 0.4}}, "Si_O_Si_bridges": 43, "oxygens_on_one_Si": 10, "O_O_bonds": 0}, "structure_from_the_learned_potentials": {"cell_angstrom": [10.5, 10.5, 28.0], "elements": "Si O O O O Si Si O O O Si O Si O O Si Si O Si Si O O O O O O O Si O O Si O O O O O O O Si O Si Si O O Si O Si O O O O Si O O O O Si O O O Si O O Si O O Si O O Si Si Si O O O O Hf O O Hf Hf O O O O O Hf O O O O O Hf O O O Hf O O O O O O Hf O O Hf Hf Hf O O O O O Hf O O Hf Hf Hf O O Hf O O Hf O O O O Hf Hf O O Hf O Hf O Hf Hf O Hf Hf O Sn O O Sn O Bi O Bi O O O", "tags": "11111010010010001101010101001101001111001001101010010010000111100101101111211121121112111212112221221111212212122111111222222121212211222212222211111111111", "positions_angstrom": [[0.153, 4.095, 10.634], [7.368, 8.923, 12.167], [1.293, 0.1, 9.735], [9.624, 7.648, 12.842], [9.695, 5.412, 10.583], [1.683, 9.349, 5.855], [3.021, 7.901, 11.094], [3.358, 4.165, 8.451], [4.925, 0.256, 5.612], [3.28, 6.691, 9.972], [9.61, 0.079, 6.039], [5.833, 0.377, 8.079], [3.283, 2.17, 13.053], [0.012, 7.313, 8.731], [5.95, 8.423, 5.283], [5.747, 9.278, 8.349], [8.337, 2.056, 9.926], [3.35, 1.273, 14.486], [7.364, 8.308, 6.127], [6.275, 2.384, 12.039], [2.105, 6.207, 7.698], [7.012, 3.391, 13.068], [8.967, 1.576, 5.861], [0.53, 3.523, 12.045], [4.511, 8.769, 7.404], [6.046, 9.319, 9.976], [7.072, 8.589, 7.71], [4.584, 9.181, 5.81], [8.264, 0.453, 10.358], [1.45, 7.928, 11.56], [1.116, 0.447, 8.16], [4.696, 2.558, 12.346], [8.209, 4.13, 6.551], [3.106, 8.949, 5.132], [8.474, 7.599, 10.498], [6.836, 5.163, 15.005], [7.003, 2.731, 10.611], [6.378, 0.717, 12.065], [8.014, 2.541, 6.783], [8.266, 6.064, 8.452], [8.2, 7.488, 12.101], [0.682, 6.831, 7.327], [0.907, 7.991, 6.248], [2.561, 1.076, 12.034], [7.058, 10.088, 11.051], [1.533, 2.036, 8.145], [0.717, 7.48, 12.95], [8.243, 2.182, 8.355], [1.455, 4.688, 9.828], [2.145, 10.183, 7.167], [6.48, 2.259, 6.376], [2.68, 0.458, 10.534], [10.131, 0.107, 7.597], [10.202, 5.732, 6.671], [2.593, 2.733, 16.785], [7.892, 6.78, 5.958], [8.597, 5.654, 6.902], [3.987, 2.076, 7.185], [8.492, 9.428, 5.72], [3.983, 7.632, 12.371], [7.708, 4.77, 13.651], [2.622, 3.517, 13.57], [9.739, 2.834, 10.119], [5.31, 1.259, 6.816], [0.48, 10.253, 5.161], [3.477, 1.629, 9.688], [3.064, 2.584, 8.383], [3.362, 9.45, 10.596], [2.264, 0.332, 16.736], [2.675, 5.5, 9.018], [2.213, 1.642, 15.619], [9.292, 6.597, 9.568], [3.736, 2.737, 19.011], [7.556, 6.075, 12.604], [1.97, 9.297, 21.054], [3.849, 8.331, 15.292], [7.187, 9.435, 17.656], [3.725, 5.605, 15.595], [8.968, 9.297, 21.053], [3.797, 9.255, 17.212], [1.94, 6.791, 18.786], [3.72, 8.97, 22.867], [7.189, 8.006, 19.136], [0.414, 2.71, 18.63], [8.941, 3.025, 17.129], [1.965, 1.324, 20.853], [0.06, 4.349, 17.4], [0.082, 5.46, 19.201], [3.891, 5.45, 19.227], [5.469, 4.045, 21.053], [7.253, 2.675, 18.971], [8.97, 4.049, 21.056], [5.504, 6.831, 18.847], [7.138, 0.185, 19.235], [3.718, 1.278, 22.807], [0.218, 6.53, 22.818], [3.72, 10.41, 21.336], [6.279, 7.933, 14.289], [7.219, 6.529, 22.812], [1.97, 4.048, 21.051], [3.736, 7.972, 18.79], [0.301, 0.223, 19.039], [3.648, 0.138, 19.072], [5.462, 1.558, 18.691], [0.222, 3.719, 22.866], [0.208, 7.947, 18.81], [5.468, 7.824, 22.443], [0.218, 10.412, 21.337], [7.26, 4.122, 17.533], [7.218, 3.719, 22.868], [0.799, 5.081, 15.629], [0.218, 8.972, 22.866], [8.966, 1.325, 20.856], [5.526, 2.988, 17.17], [3.849, 4.231, 17.506], [5.656, 8.031, 17.077], [2.006, 5.14, 17.707], [9.055, 1.62, 18.659], [8.926, 6.857, 18.751], [8.968, 7.825, 22.444], [8.97, 6.576, 20.859], [3.72, 6.528, 22.815], [5.468, 2.573, 22.442], [5.466, 1.324, 20.856], [0.218, 1.278, 22.809], [2.096, 1.523, 18.677], [7.217, 8.97, 22.867], [2.011, 7.827, 16.963], [5.466, 6.572, 20.859], [1.177, 8.265, 14.314], [8.969, 2.573, 22.442], [1.968, 7.826, 22.447], [0.787, 2.133, 15.045], [7.212, 5.405, 19.21], [0.219, 5.164, 21.344], [5.47, 9.295, 21.051], [3.72, 5.162, 21.342], [7.22, 1.277, 22.814], [5.503, 6.62, 15.502], [7.219, 5.16, 21.341], [1.968, 6.576, 20.862], [1.969, 2.573, 22.439], [7.22, 10.411, 21.34], [3.719, 3.719, 22.867], [2.092, 6.702, 15.228], [5.604, 5.504, 17.3], [8.876, 5.508, 17.262], [0.671, 3.98, 13.915], [1.321, 5.994, 13.33], [4.835, 9.176, 13.532], [5.439, 0.066, 17.195], [0.038, 9.376, 17.134], [8.71, 0.274, 17.216], [8.709, 8.18, 17.119], [9.212, 4.431, 14.024]]}, "structure_after_r2SCAN": {"cell_angstrom": [10.5, 10.5, 28.0], "elements": "Si O O O O Si Si O O O Si O Si O O Si Si O Si Si O O O O O O O Si O O Si O O O O O O O Si O Si Si O O Si O Si O O O O Si O O O O Si O O O Si O O Si O O Si O O Si Si Si O O O O Hf O O Hf Hf O O O O O Hf O O O O O Hf O O O Hf O O O O O O Hf O O Hf Hf Hf O O O O O Hf O O Hf Hf Hf O O Hf O O Hf O O O O Hf Hf O O Hf O Hf O Hf Hf O Hf Hf O Sn O O Sn O Bi O Bi O O O", "tags": "11111010010010001101010101001101001111001001101010010010000111100101101111211121121112111212112221221111212212122111111222222121212211222212222211111111111", "positions_angstrom": [[0.191, 4.066, 10.628], [7.475, 8.932, 12.156], [1.332, 0.097, 9.736], [9.742, 7.684, 12.86], [9.7, 5.347, 10.532], [1.683, 9.349, 5.855], [3.108, 7.91, 11.053], [3.358, 4.165, 8.451], [4.925, 0.256, 5.612], [3.326, 6.691, 9.946], [9.61, 0.079, 6.039], [5.833, 0.377, 8.079], [3.433, 2.199, 12.977], [0.012, 7.313, 8.731], [5.95, 8.423, 5.283], [5.747, 9.278, 8.349], [8.465, 2.031, 9.905], [3.544, 1.378, 14.445], [7.364, 8.308, 6.127], [6.45, 2.395, 12.062], [2.105, 6.207, 7.698], [7.178, 3.374, 13.136], [8.967, 1.576, 5.861], [0.453, 3.504, 12.073], [4.511, 8.769, 7.404], [6.11, 9.328, 9.979], [7.072, 8.589, 7.71], [4.584, 9.181, 5.81], [8.371, 0.428, 10.317], [1.549, 7.966, 11.549], [1.116, 0.447, 8.16], [4.862, 2.578, 12.298], [8.209, 4.13, 6.551], [3.106, 8.949, 5.132], [8.548, 7.571, 10.528], [7.025, 5.165, 15.069], [7.21, 2.761, 10.667], [6.527, 0.726, 12.055], [8.014, 2.541, 6.783], [8.266, 6.064, 8.452], [8.31, 7.491, 12.134], [0.682, 6.831, 7.327], [0.907, 7.991, 6.248], [2.704, 1.049, 12.025], [7.162, 10.084, 11.021], [1.533, 2.036, 8.145], [0.839, 7.515, 12.944], [8.243, 2.182, 8.355], [1.505, 4.699, 9.889], [2.145, 10.183, 7.167], [6.48, 2.259, 6.376], [2.739, 0.447, 10.508], [10.131, 0.107, 7.597], [10.202, 5.732, 6.671], [2.859, 2.803, 16.766], [7.892, 6.78, 5.958], [8.597, 5.654, 6.902], [3.987, 2.076, 7.185], [8.492, 9.428, 5.72], [4.092, 7.651, 12.32], [7.881, 4.761, 13.706], [2.741, 3.57, 13.376], [9.899, 2.762, 10.031], [5.31, 1.259, 6.816], [0.48, 10.253, 5.161], [3.502, 1.641, 9.679], [3.064, 2.584, 8.383], [3.44, 9.449, 10.523], [2.503, 0.406, 16.704], [2.675, 5.5, 9.018], [2.439, 1.722, 15.608], [9.309, 6.568, 9.559], [3.971, 2.835, 19.01], [7.715, 6.056, 12.651], [2.216, 9.408, 21.036], [4.039, 8.351, 15.248], [7.42, 9.532, 17.64], [3.928, 5.651, 15.556], [9.215, 9.408, 21.034], [4.038, 9.333, 17.194], [2.174, 6.87, 18.766], [3.966, 9.081, 22.849], [7.42, 8.117, 19.119], [0.664, 2.803, 18.606], [9.181, 3.113, 17.118], [2.212, 1.435, 20.834], [0.299, 4.433, 17.373], [0.322, 5.558, 19.177], [4.126, 5.56, 19.217], [5.715, 4.156, 21.034], [7.493, 2.78, 18.942], [9.216, 4.159, 21.038], [5.741, 6.936, 18.834], [7.384, 0.293, 19.214], [3.965, 1.388, 22.789], [0.464, 6.641, 22.799], [3.967, 10.52, 21.318], [6.445, 7.926, 14.227], [7.466, 6.639, 22.794], [2.216, 4.159, 21.033], [3.971, 8.075, 18.77], [0.545, 0.318, 19.023], [3.885, 0.229, 19.048], [5.707, 1.66, 18.672], [0.468, 3.83, 22.848], [0.442, 8.044, 18.781], [5.715, 7.935, 22.424], [0.464, 10.522, 21.319], [7.499, 4.222, 17.49], [7.464, 3.83, 22.85], [1.049, 5.152, 15.608], [0.464, 9.083, 22.848], [9.213, 1.436, 20.838], [5.76, 3.076, 17.161], [4.084, 4.311, 17.512], [5.877, 8.124, 17.036], [2.245, 5.209, 17.711], [9.294, 1.715, 18.638], [9.163, 6.951, 18.73], [9.215, 7.936, 22.425], [9.216, 6.687, 20.84], [3.967, 6.639, 22.796], [5.715, 2.684, 22.424], [5.713, 1.434, 20.838], [0.465, 1.389, 22.791], [2.335, 1.609, 18.668], [7.464, 9.081, 22.849], [2.242, 7.886, 16.938], [5.713, 6.682, 20.841], [1.332, 8.302, 14.297], [9.215, 2.684, 22.424], [2.214, 7.936, 22.428], [1.01, 2.241, 15.071], [7.457, 5.514, 19.183], [0.466, 5.274, 21.325], [5.716, 9.406, 21.032], [3.966, 5.273, 21.323], [7.466, 1.388, 22.795], [5.687, 6.666, 15.491], [7.466, 5.271, 21.323], [2.214, 6.687, 20.844], [2.216, 2.684, 22.42], [7.467, 10.522, 21.321], [3.965, 3.83, 22.848], [2.309, 6.778, 15.188], [5.815, 5.595, 17.302], [9.126, 5.602, 17.239], [0.839, 4.039, 13.888], [1.469, 6.036, 13.3], [5.004, 9.175, 13.45], [5.673, 0.157, 17.186], [0.266, 9.453, 17.089], [8.95, 0.362, 17.207], [8.934, 8.265, 17.093], [9.381, 4.458, 14.133]]}, "run_times": ["melt and quench of 2 cells with the learned potential PET-MAD, 64 runs (155 atoms): 1,879 to 5,284 s each on 4 vCPUs (AMD EPYC, Intel Xeon).", "r²SCAN relaxation, 128 runs (155 atoms): 81 to 1,087 s each on 16 vCPUs (AMD EPYC, Intel Xeon).", "HSE06 single point, 4 runs (155 atoms): 502 to 830 s each on 16 vCPUs (AMD EPYC, Intel Xeon)."]}